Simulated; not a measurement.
{"formula": "Tb3Au5Zn", "space_group": "Cmcm", "property": "Mössbauer parameters", "of": {"nucleus": "197Au"}, "method": {"name": "r²SCAN", "program": "our DFT code", "known_error": "Those of linear gold(I) were 11 to 38% too small, and those of square-planar gold(III) up to 1.9 mm/s off, most of all where the measured one is near zero."}, "notes": ["Spin–orbit coupling is left out, which can move the gradients at and beside Au. In our tests it moved some heavy elements' by next to nothing, and Bi's in Bi₂Se₃ by over half.", "The line was fitted to shifts from −1.47 to +2.45 mm/s, so one outside that range may be further off.", "The remaining notes are on the crystal's structure and ground state.", "Tb is calculated as trivalent, with its 4f electrons held in the core, so their moment and levels are left out. Its PAW file is pslibrary's, regenerated with an added f projector that was set by agreement with VASP.", "The ground state's values with spin–orbit coupling are our DFT code's without it, plus the changes that VASP finds in r²SCAN, since our DFT code can't add it with our PAW files that hold 4f electrons in the core."], "structure": {"cell": {"a": 7.41, "b": 14.999, "c": 13.38}, "sites": [["Tb", "4c", 0, 0.0748, 0.25], ["Tb", "4c", 0, 0.6782, 0.25], ["Tb", "8f", 0, 0.1184, 0.55], ["Tb", "8f", 0, 0.3699, 0.0374], ["Au", "8g", 0.1912, 0.8732, 0.25], ["Au", "16h", 0.2133, 0.2166, 0.1031], ["Au", "16h", 0.2152, 0.4722, 0.6055], ["Zn", "4c", 0, 0.2816, 0.25], ["Zn", "4c", 0, 0.4662, 0.25]], "relaxed_in": "r²SCAN", "starting_structure": "a calculated one from the Materials Project"}, "values": {"sites": {"Au1": {"isomer_shift_mm_per_s": null, "quadrupole_splitting_mm_per_s": -1.89, "Vzz_1e21_V_per_m2": -17.3, "asymmetry": 0.46, "Vzz_axis": "along a (towards a neighbouring Au)"}, "Au2": {"isomer_shift_mm_per_s": null, "quadrupole_splitting_mm_per_s": 2.34, "Vzz_1e21_V_per_m2": 22.0, "asymmetry": 0.14, "Vzz_axis": "at 85° to its shortest bond (to Zn)"}, "Au3": {"isomer_shift_mm_per_s": null, "quadrupole_splitting_mm_per_s": 2.35, "Vzz_1e21_V_per_m2": 22.1, "asymmetry": 0.18, "Vzz_axis": "at 88° to its shortest bond (to Zn)"}}}, "ground_state": {"method": "r²SCAN", "program": "our DFT code", "energy_above_hull_meV_per_atom": 4, "magnetic_order_without_4f_moments": "none"}, "notes_on_the_results": {"notes": ["The parameters are for atoms at rest. Velocities are for the γ ray of 77.3 keV. The splitting has the sign of eQVzz, for the ground level's tabulated quadrupole moment Q of +547 mb (Stone, IAEA, INDC(NDS)-0833, 2021). A site's number counts its element's sites in the structure's order.", "At Au1 the isomer shift comes out as +3.44 mm/s.", "At Au2 the isomer shift comes out as +5.22 mm/s.", "At Au3 the isomer shift comes out as +5.19 mm/s.", "By Löwdin's projections in our DFT code, Au1's d orbitals hold 9.65 electrons, and dxy + dx²−y² − (dxz + dyz)/2 − dz² is +0.01, with z along the axis of Vzz; Au2's d orbitals hold 9.61 electrons, and dxy + dx²−y² − (dxz + dyz)/2 − dz² is +0.02, with z along the axis of Vzz; Au3's d orbitals hold 9.61 electrons, and dxy + dx²−y² − (dxz + dyz)/2 − dz² is +0.02, with z along the axis of Vzz. These counts move charge from anions to cations, so they compare only between sites with like neighbours, and to about 0.03 electron. A positive imbalance makes Vzz more positive, but uneven p orbitals, which aren't counted, often outweigh it.", "The isomer shift is against a source in Pt, from the density at the nucleus by a straight line that is fitted to the measured shifts of 12 sites. It misses those by nearly a fifth of their range, so the shift isn't given as a value. Any hyperfine field from the 4f moments of Tb is left out."]}, "run_times": {"this_property": ["Our DFT code, r²SCAN single point with electric field gradients (36 atoms, 144 k-points): 2.0 min on 16 vCPUs (Intel Xeon).", "Our DFT code, r²SCAN single point with electric field gradients on a coarser k-mesh as a check (36 atoms, 81 k-points): 4.0 min on 4 vCPUs (Intel Xeon).", "Our DFT code, r²SCAN single point (36 atoms, 144 k-points): 1.8 min on 16 vCPUs (Intel Xeon).", "Together these used 77 vCPU-minutes."]}}